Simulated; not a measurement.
{"formula": "CsLiPbCl6", "space_group": "P312", "property": "band gap", "method": {"name": "HSE06, without phonons or spin–orbit coupling, but for the values that name the coupling", "program": "dft", "known_error": "In our tests on 150 semiconductors to which it gave 1 to 4 eV, HSE06 missed the measured gap by 0.3 eV on average, and was up to about 1 eV too narrow in ionic ones."}, "notes": ["HSE06's band edges were sought on its k-mesh, at points where the ground state's bands lie at or near their edges, and where its own levels pointed to a narrower gap. So a place that symmetry doesn't fix is usually taken from those bands, and is only rough.", "The change that spin–orbit coupling makes to the gap is from HSE06 made self-consistent with it.", "Coordinates of k are in the reciprocal axes of the conventional cell."], "values": {"band_gap_eV": 2.96, "gap_type": "indirect, but nearly direct", "valence_top_at": "near k = (0.22, −0.11, 0.22)", "conduction_bottom_at": "Γ", "least_direct_gap_eV": 2.98, "least_direct_gap_at": "Γ", "band_gap_with_spin_orbit_eV": 2.96, "gap_type_with_spin_orbit": "direct, or nearly so", "least_direct_gap_with_spin_orbit_eV": 2.96}, "structure": {"cell": {"a": 6.557, "c": 7.802}, "sites": [["Cs", "1a", 0, 0, 0], ["Li", "1d", "1/3", "2/3", 0.5], ["Pb", "1f", "2/3", "1/3", 0.5], ["Cl", "6l", 0.3668, 0.0003, 0.6874]], "relaxed_in": "r²SCAN+rVV10", "starting_structure": "a calculated one from the Alexandria database"}, "ground_state": {"method": "r²SCAN+rVV10", "program": "dft", "energy_above_hull_meV_per_atom": 66, "band_gap_eV": 2.15, "band_gap_with_spin_orbit_eV": 2.15, "magnetic_order": "none"}, "notes_on_the_results": {"notes": ["At their nearest, the two edges' k-points lie 0.28 Å⁻¹ apart."]}, "run_times": {"this_property": ["HSE06 single point with band energies, 2 runs (9 atoms): 20 s (3×3×3 k-mesh, bands at 2 k-points) and 50 s (48 k-points, bands at 6 k-points) on 16 vCPUs (Intel Xeon).", "HSE06+SOC single point with band energies (9 atoms, 3×3×3 k-mesh, bands at 2 k-points): 3.4 min on 16 vCPUs (Intel Xeon).", "Together these used 73 vCPU-minutes."]}}